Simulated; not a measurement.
{"formula": "Ta2Al", "space_group": "P4_2/mnm", "property": "relaxed structure and ground state", "method": {"name": "rev-vdW-DF2", "program": "VASP 6.6.1", "in_general": "The crystal is relaxed with density functional theory in VASP, a plane-wave PAW code, using rev-vdW-DF2, a nonlocal van der Waals functional, with spin. DFT starts from a learned potential's guess (PET-MAD or PET-OMat) where that lies near the starting structure, and from the starting structure too where the guess goes far. A few collinear magnetic orders are tried wherever a moment survives, and the relaxation keeps the starting symmetry unless such an order lowers it. All this is at 0 K, for perfectly ordered crystals, without zero-point energy, spin–orbit coupling or a Hubbard U. VASP gives the energies, forces and stresses, and our own optimiser moves the atoms and the cell, with the stress corrected for the finite cutoff."}, "values": {"volume_Å3_per_atom": 16.92, "density_g_per_cm3": 12.72, "formation_energy_eV_per_atom": -0.237, "band_gap_eV": 0.0, "magnetic_order": "none"}, "structure": {"cell": {"a": 9.89, "c": 5.189}, "sites": [["Ta", "4f", 0.3977, 0.3977, 0], ["Ta", "8i", 0.1292, 0.4642, 0], ["Ta", "8j", 0.1816, 0.1816, 0.2518], ["Al", "2a", 0, 0, 0], ["Al", "8i", 0.0664, 0.7374, 0]], "relaxed_in": "rev-vdW-DF2", "starting_structure": "a calculated one from the Materials Project", "before_relaxation": {"space_group": "P4_2/mnm", "cell": {"a": 9.905, "c": 5.195}, "sites": [["Ta", "4f", 0.398, 0.398, 0], ["Ta", "8i", 0.1292, 0.4642, 0], ["Ta", "8j", 0.1814, 0.1814, 0.2518], ["Al", "2a", 0, 0, 0], ["Al", "8i", 0.0664, 0.7376, 0]]}}, "notes_on_the_results": {"notes": ["Relaxed Ta₂Al: space group P4_2/mnm, 30 atoms in the primitive cell, 16.92 Å³ per atom, 12.72 g/cm³", "Neighbours: Ta1 has 9 Ta at 2.73 to 3.29 Å and 6 Al (2 at 2.96 and 4 at 3.06 Å). Ta2 has 10 Ta (2 at 2.65 to 2.73 and 8 at 3.13 to 3.20 Å) and 4 Al (1 at 2.77, 1 at 2.78 and 2 at 2.82 Å). Ta3 has 9 Ta (2 at 2.58 to 2.61 and 7 at 3.13 to 3.29 Å) and 5 Al (3 at 2.86 and 2 at 2.89 Å). Al1 has 4 Al at 2.68 Å and 8 Ta (4 at 2.86 and 4 at 2.96 Å) [icosahedron]. Al2 has 2 Al at 2.68 and 2.74 Å and 10 Ta at 2.77 to 3.06 Å [icosahedron].", "Formation energy: −0.237 eV per atom, from bcc Ta (space group Im-3m) and fcc Al (space group Fm-3m).", "Magnetism: no moments. No lower state came from starting with parallel spins.", "Band gap (rev-vdW-DF2): none, so it is a metal. The density of states at the Fermi level, averaged over about 0.1 eV, is 0.57 per eV per atom."]}, "run_times": {"this_calculation": ["The learned potential PET-MAD, first guess at the structure, which DFT may not use (30 atoms): 12 s on 4 vCPUs (Intel Xeon).", "VASP, rev-vdW-DF2 single point, 4 runs (30 atoms): from 2.2 min (12 k-points, spin-polarised, light settings) to 13 min (54 k-points, light settings) on 32 vCPUs (Intel Xeon), summing to 23 min.", "The learned potential PET-OMat, finite-difference Hessian to precondition DFT's relaxation (30 atoms): 17 s on 4 vCPUs (AMD EPYC).", "VASP, rev-vdW-DF2 relaxation (30 atoms, 54 k-points, 4 steps): 18 min on 32 vCPUs (AMD EPYC).", "VASP, rev-vdW-DF2 single point with band energies (30 atoms, 80 k-points, bands at 54 k-points): 23 min on 32 vCPUs (Intel Xeon).", "Together these used 34 vCPU-hours."]}}